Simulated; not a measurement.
{"formula": "ZrVCo", "space_group": "Amm2", "property": "Bader charges", "method": {"name": "r²SCAN, with Bader's analysis of the density", "program": "our DFT code", "known_error": "In our tests on over 100 crystals, our DFT code's and VASP's mean charges of an element differed by 0.01 e in the median, and by about 0.3 e at most, in perchlorates, where our DFT code's match a calculation with all the electrons."}, "notes": ["Sites are numbered by element in the order of the structure's list, and are given only where an element's atoms differ by 0.05 e or more.", "A Bader charge is not an oxidation state: in a salt it's usually smaller, and in an alloy it also counts how the atoms share the space.", "Our own script averages the atoms' charges, and gives any maximum of the density on a bond between two like atoms of a non-metal or metalloid to those atoms.", "Electrons between the atoms, as in an electride, count as an atom's unless the density has a maximum there.", "The remaining notes are on the crystal's structure and ground state.", "r²SCAN puts the magnetic metals Cr, Fe and Co too low in energy beside many of their compounds, so one that has been made can seem unstable, most of all where that element is among its competing phases."], "caution": "The crystal's structure or ground state is in some doubt; see the notes after the results.", "structure": {"cell": {"a": 8.005, "b": 5.104, "c": 8.799}, "sites": [["Zr", "4c", 0.1964, 0, 0], ["Zr", "4c", 0.3221, 0, 0.3307], ["V", "4c", 0.2636, 0, 0.6633], ["V", "4d", 0, 0.2461, 0.2571], ["Co", "2a", 0, 0, 0.5032], ["Co", "2b", 0.5, 0, 0.8369], ["Co", "4e", 0.5, 0.2459, 0.08]], "relaxed_in": "r²SCAN", "starting_structure": "a calculated one from the Materials Project"}, "values": {"mean_charges_e": {"Zr": 1.23, "V": 0.02, "Co": -1.25}, "charges_of_unlike_sites_e": {"V1": 0.2, "V2": -0.17, "Co1": -1.79, "Co2": -1.05, "Co3": -1.08}, "mean_basin_volumes_Å3": {"Zr": 14.6, "V": 14.1, "Co": 16.3}}, "ground_state": {"method": "r²SCAN", "program": "our DFT code", "energy_above_hull_meV_per_atom": 61, "magnetic_order": "antiferromagnetic"}, "notes_on_the_results": {"notes": ["The remaining notes are on the crystal's structure and ground state.", "Learned potentials relaxed some other structures of this formula and put them higher, and DFT didn't calculate them, so one may still be lower.", "DFT often gives a metal weak moments that the real one lacks, so this one's may not be real.", "In its magnetic order, a distortion strains the crystal by up to 0.2%, which is averaged out in the structure that is given."]}, "run_times": {"this_property": ["Our DFT code, r²SCAN single point with Bader charges (24 atoms, 240 k-points, spin-polarised): 15 min on 16 vCPUs (AMD EPYC)."]}}